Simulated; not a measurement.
{"formula": "MgZr2Pd3", "space_group": "P-3m1", "property": "Bader charges", "method": {"name": "r²SCAN, with Bader's analysis of the density", "program": "our DFT code", "known_error": "In our tests on over 100 crystals, our DFT code's and VASP's mean charges of an element differed by 0.01 e in the median, and by about 0.3 e at most, in perchlorates, where our DFT code's match a calculation with all the electrons."}, "notes": ["Sites are numbered by element in the order of the structure's list, and are given only where an element's atoms differ by 0.05 e or more.", "A Bader charge is not an oxidation state: in a salt it's usually smaller, and in an alloy it also counts how the atoms share the space.", "Our own script averages the atoms' charges, and gives any maximum of the density on a bond between two like atoms of a non-metal or metalloid to those atoms.", "Electrons between the atoms, as in an electride, count as an atom's unless the density has a maximum there."], "caution": "The crystal's structure or ground state is in some doubt; see the notes after the results.", "structure": {"cell": {"a": 4.628, "c": 11.505}, "sites": [["Mg", "2d", "1/3", "2/3", 0.162], ["Zr", "1a", 0, 0, 0], ["Zr", "1b", 0, 0, 0.5], ["Zr", "2d", "1/3", "2/3", 0.6751], ["Pd", "2c", 0, 0, 0.2488], ["Pd", "2d", "1/3", "2/3", 0.4059], ["Pd", "2d", "1/3", "2/3", 0.9203]], "relaxed_in": "r²SCAN", "starting_structure": "a calculated one from the Alexandria database"}, "values": {"mean_charges_e": {"Mg": 1.57, "Zr": 1.62, "Pd": -1.6}, "charges_of_unlike_sites_e": {"Zr1": 1.65, "Zr2": 1.57, "Zr3": 1.62, "Pd1": -1.59, "Pd2": -1.56, "Pd3": -1.66}, "mean_basin_volumes_Å3": {"Mg": 5.7, "Zr": 14.2, "Pd": 24.2}}, "ground_state": {"method": "r²SCAN", "program": "our DFT code", "energy_above_hull_meV_per_atom": 42, "magnetic_order": "none"}, "notes_on_the_results": {"notes": ["The remaining notes are on the crystal's structure and ground state.", "Started from a learned potential's guess instead, DFT relaxes the crystal into another form, with space group P-3m1 and 17.96 Å³ per atom, which is 5 meV per atom lower."]}, "run_times": {"this_property": ["Our DFT code, r²SCAN single point with Bader charges (12 atoms, 540 k-points): 36 s on 4 vCPUs (AMD EPYC)."]}}